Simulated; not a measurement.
{"formula": "CaCe2Br6", "space_group": "C2/m", "property": "a calculation that gave no result", "of": {"calculation": "an absorption spectrum", "settings": {"gap": "HSE06", "wavelength": 589, "thickness": 500}}, "method": {"name": "an absorption spectrum, for the crystal as relaxed in r²SCAN+rVV10", "program": "dft"}, "notes": ["The remaining notes are on the crystal's structure and ground state.", "r²SCAN leaves the 4f electron of trivalent Ce at the Fermi level, which can make an insulator a metal. A partly filled 4f shell has several states in r²SCAN, and a calculation can end in one that is up to 0.1 eV per atom above the lowest.", "Beside the open 4f shell of trivalent Ce, Eu or Yb, the gap in r²SCAN+rVV10 usually opens at the 4f levels, and was 4 to 8 times too narrow in our tests on five oxides.", "r²SCAN+rVV10 can choose the wrong magnetic order, or give one to a crystal that really has none."], "caution": "The crystal's structure or ground state is in some doubt; see the notes after the results.", "structure": {"cell": {"a": 15.195, "b": 4.108, "c": 9.813, "beta": 103.46}, "sites": [["Ca", "2a", 0, 0, 0], ["Ce", "4i", 0.3212, 0, 0.6417], ["Br", "4i", 0.0274, 0, 0.3027], ["Br", "4i", 0.3199, 0, 0.333], ["Br", "4i", 0.3634, 0, 0.9639]], "relaxed_in": "r²SCAN+rVV10", "starting_structure": "a calculated one from the Alexandria database"}, "ground_state": {"method": "r²SCAN+rVV10", "program": "dft", "energy_above_hull_meV_per_atom": 31, "magnetic_order": "ferromagnetic", "kind_of_order_is_decided_in_this_method": false}, "notes_on_the_results": {"notes": ["The electrons settled in another state when the spectrum was calculated.", "The remaining notes are on the crystal's structure and ground state.", "The magnetic order is undecided, since the states that were compared may fill their orbitals differently."]}, "run_times": {"this_calculation": ["r²SCAN+rVV10 single point with independent-particle optics (9 atoms, 120 k-points, 81 empty bands, k·p interpolation between the k-points, spin-polarised): 13 min on 16 vCPUs (Intel Xeon)."]}}